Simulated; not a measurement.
{"formula": "LaAg3Ga3", "space_group": "P2_1/m", "property": "orbital make-up of the electronic states", "method": {"name": "r²SCAN, with Löwdin's projections of the states", "program": "our DFT code", "known_error": "In our tests on 61 crystals, our DFT code and VASP agreed within 0.05 eV on a centre and 1 point on a share nine times in ten, but another choice of orbitals often changes a share by 10 to 60% of itself, and typically moves a centre by 0.1 eV, or by 0.3 for an early metal's d and 0.7 for a metal's p."}, "notes": ["Our DFT code projects the states on free atoms' orbitals, made orthogonal by Löwdin's method, and our own script averages over energy, so counts and shares are approximate.", "A shell's centre is the mean energy of the middle 80% of its filled states, over all its element's atoms, and its marks are the means around their 10% and 90% points. Its count includes its share of the bonds, so a formally empty shell has one too.", "Energies are from the Fermi level, and states are counted down to −12 eV, or −17 for La 5d, Ga 4s and Ga 4p. A shell may have gaps between its marks, so its centre is a mean and needn't be a level. Weight in a distant band can pull a mark far out, and the centre too.", "Densities of states are of both spins, and are converged to about 5%, except beside narrow peaks and in dips. Those at the Fermi level are averaged over about 0.1 eV, so beside a steep edge they take in its tail.", "The rest of the states lies in shells that aren't named, such as most elements' outer s, or in no orbital, as between the atoms. Most metals' empty p shells aren't projected on, so their neighbours' counts and shares take in part of that weight.", "The d shell of La is wide enough to take in part of the neighbours' states, so its weight in the filled states and at the Fermi level can be too high.", "The f shell of La is empty in the free atom, so its count is mixed in from other states, and its weight in the filled states and at the Fermi level depends much on the projection."], "values": {"filled_shells": {"La 5d": {"electrons_per_atom": 2.2, "centre_eV": -2.3, "lower_mark_eV": -6.7, "upper_mark_eV": -0.3}, "La 4f": {"electrons_per_atom": 0.2, "centre_eV": -1.71, "lower_mark_eV": -5.5, "upper_mark_eV": -0.2}, "Ag 4d": {"electrons_per_atom": 9.7, "centre_eV": -5.17, "lower_mark_eV": -6.2, "upper_mark_eV": -4.1}, "Ga 4s": {"electrons_per_atom": 1.2, "centre_eV": -6.5, "lower_mark_eV": -9.2, "upper_mark_eV": -2.0}, "Ga 4p": {"electrons_per_atom": 2.3, "centre_eV": -2.96, "lower_mark_eV": -7.0, "upper_mark_eV": -0.5}}, "states_at_the_fermi_level_per_eV_per_atom": 0.37, "mean_states_per_eV_per_atom_in_ranges_from_the_fermi_level": {"−1.5 to 0 eV": 0.4, "−0.3 to 0 eV": 0.37, "0 to 0.3 eV": 0.34, "0 to 1.5 eV": 0.33}, "shares_at_the_fermi_level_percent": {"Ga 4p": 45, "La 5d": 29, "Ag 4d": 7, "Ga 4s": 5, "La 4f": 4, "the rest": 10}, "states_at_the_fermi_level_per_eV_per_atom_of_its_element": {"La 5d": 0.75, "La 4f": 0.095, "Ag 4d": 0.062, "Ga 4s": 0.039, "Ga 4p": 0.39}}, "structure": {"cell": {"a": 7.095, "b": 4.421, "c": 9.488, "beta": 110.48}, "sites": [["La", "2e", 0.1144, 0.25, 0.2482], ["Ag", "2e", 0.2423, 0.25, 0.9283], ["Ag", "2e", 0.4985, 0.25, 0.6179], ["Ag", "2e", 0.5896, 0.25, 0.184], ["Ga", "2e", 0.1356, 0.25, 0.6353], ["Ga", "2e", 0.6979, 0.25, 0.9183], ["Ga", "2e", 0.7574, 0.25, 0.4801]], "relaxed_in": "r²SCAN", "starting_structure": "a calculated one from the Alexandria database"}, "ground_state": {"method": "r²SCAN", "program": "our DFT code", "energy_above_hull_meV_per_atom": 83, "magnetic_order": "none"}, "notes_on_the_results": {"notes": ["Within 1.5 eV of the Fermi level the density of states, per eV and atom and averaged over about 0.1 eV, is highest (0.58) at the upper end of that range. Within 1.5 eV of the Fermi level it is lowest (0.18) at +1.25 eV."]}, "run_times": {"this_property": ["Our DFT code, r²SCAN single point with density of states (14 atoms, 192 k-points, 1,200-point k-mesh for the density of states): 89 s on 16 vCPUs (Intel Xeon)."]}}